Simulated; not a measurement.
{"material": "an amorphous solid of 33.9% Na₂O, 66.1% SiO₂ by moles", "nominal_atomic_percent": {"Na": 22.6, "O": 55.37, "Si": 22.03}, "how_its_cells_were_made": "The learned potential PET-MAD-S 1.6 cooled 6 melts of about 98 atoms (starting temperature 3600 to 4000 K) at 79 to 87 K/ps, with its pressure corrected to DFT's, to 45% of their starting temperature, and then to 300 K in a few ps. VASP, in r²SCAN+rVV10 without spin, then relaxed each glass's atoms and volume at 0 K. Springs kept the hot anions from pairing. So fast a quench leaves more disorder than a real glass has, and the composition may really crystallise or unmix.", "cell": "Number 1 of 6. One cell's values scatter about the glass's.", "atoms_in_the_cell": {"Na": 22, "O": 55, "Si": 22}, "structure": {"method": "A learned potential's quench, last relaxed in r²SCAN+rVV10 by our DFT code.", "cubic_cell_side_angstrom": 11.304, "positions_angstrom": {"Na": [[4.29, 10.81, 5.05], [8.36, 8.03, 0.86], [10.22, 4.21, 2.75], [1.74, 2.52, 2.3], [7.83, 3.35, 0.41], [6.13, 9.03, 10.49], [1.11, 0.38, 4.33], [9.88, 5.97, 9.68], [9.85, 0.68, 2.14], [0.95, 8.37, 10.07], [7.43, 10.67, 5.34], [2.86, 6.71, 5.09], [8.33, 5.35, 6.22], [6.56, 0.2, 8.09], [10.7, 8.37, 4.51], [9.0, 8.44, 7.42], [3.84, 8.22, 1.39], [5.57, 7.53, 4.18], [3.76, 6.59, 9.31], [7.69, 5.49, 2.67], [8.98, 10.16, 9.66], [4.44, 1.74, 2.14]], "O": [[3.05, 2.8, 8.93], [6.17, 2.52, 4.26], [4.45, 7.73, 6.24], [2.69, 0.95, 0.92], [4.83, 5.42, 0.58], [4.79, 4.01, 2.74], [4.2, 3.91, 5.27], [5.95, 10.05, 3.43], [9.7, 6.51, 2.55], [7.8, 0.63, 3.43], [11.22, 10.02, 7.12], [8.61, 2.33, 5.14], [6.97, 11.02, 10.18], [2.24, 10.5, 5.79], [4.05, 0.22, 8.65], [3.35, 10.05, 10.65], [0.68, 3.79, 8.14], [1.59, 0.87, 8.21], [1.23, 8.08, 6.24], [10.94, 2.2, 3.72], [6.08, 7.71, 0.97], [6.75, 7.75, 7.6], [7.89, 10.29, 1.37], [5.79, 10.04, 6.59], [8.1, 5.61, 8.41], [1.85, 4.69, 10.3], [8.72, 10.77, 7.18], [2.44, 7.04, 11.24], [1.77, 3.15, 5.81], [0.81, 7.7, 2.76], [10.57, 3.74, 5.91], [7.55, 5.54, 0.45], [1.07, 5.63, 6.33], [4.69, 8.91, 8.7], [6.21, 0.67, 1.35], [10.83, 8.4, 0.88], [0.72, 2.29, 10.22], [8.68, 1.29, 0.24], [10.09, 7.02, 6.13], [0.92, 11.0, 10.58], [0.14, 7.04, 8.49], [11.1, 10.22, 2.99], [8.22, 3.23, 2.65], [2.54, 4.76, 1.53], [8.26, 7.97, 9.72], [10.69, 1.07, 6.12], [3.93, 6.54, 2.96], [3.73, 1.69, 6.6], [5.97, 6.58, 9.85], [10.43, 0.56, 8.8], [6.48, 5.22, 4.53], [2.19, 9.5, 8.32], [0.25, 5.75, 0.83], [3.08, 1.74, 4.01], [1.88, 9.73, 1.35]], "Si": [[1.49, 9.59, 6.8], [3.57, 10.0, 9.03], [5.48, 4.03, 4.26], [0.71, 4.09, 6.55], [1.84, 5.64, 0.32], [10.24, 2.31, 5.15], [0.19, 6.95, 6.91], [7.48, 0.28, 0.26], [3.12, 1.41, 8.05], [6.85, 10.93, 2.5], [0.56, 0.85, 9.48], [6.18, 6.31, 0.19], [5.41, 8.6, 7.14], [3.22, 2.6, 5.32], [7.7, 2.26, 3.78], [10.98, 6.96, 1.78], [4.05, 5.29, 2.01], [2.27, 10.91, 0.27], [0.51, 9.2, 2.03], [10.21, 11.3, 7.24], [7.33, 6.89, 8.92], [1.6, 3.41, 9.4]]}}, "density": {"method": "The volume that VASP's r²SCAN+rVV10 gave after the learned potential's quench.", "known_error": "It was 4% from the measured density (root mean square) in 45 oxide glasses and dense films.", "g_per_cm3": 2.3}, "thermal_conductivity": {"method": "Calculated by the harmonic theory of Allen and Feldman, in r²SCAN+rVV10 without spin, by our plane-wave PAW DFT code. That relaxed the cell's atoms again at its volume, to 0.003 eV/Å, and found its force constants by perturbation theory, at 500 eV and Γ. They were interpolated to 4×4×4 wavevectors, with the long-ranged forces of the Born charges. A mode's diffusivity sums its couplings to the others by the heat flux, and we gave that sum's delta function a Gaussian's standard deviation of 1.2 meV, which is four spacings of the lower half of the modes. The modes have Bose–Einstein statistics, and the structure is frozen at every temperature. Anharmonicity, the long free paths of sound waves, any electrons' heat and a film's interfaces are left out.", "known_error": "It usually reads low, and it failed its check on films. For about 55 bulk oxide glasses at room temperature, it gave a median 0.8 of the measured value, and 0.65 to 1.1 for eight in ten. About a quarter of those were measured as diffusivities, which we multiplied by our own heat capacities. For 19 oxide and nitride films the median was 0.8 too, but that range was 0.5 to 1.6, and it predicted the changes between one laboratory's films no better than assuming none. In–Zn and In–Ga–Zn oxides read 0.45 to 0.75, and no oxide of Hf or Zr could be checked. Other temperatures are nearly unchecked, and the cold values can be much lower still, as Si₃N₄'s was at 100 K.", "at_300_k_w_per_m_k": 0.668, "along_x_y_and_z_at_300_k_w_per_m_k": [0.572, 0.728, 0.703], "by_temperature_w_per_m_k": {"100 K": 0.386, "150 K": 0.505, "200 K": 0.579, "250 K": 0.63, "300 K": 0.668, "400 K": 0.718, "500 K": 0.749, "600 K": 0.769}}, "dielectric_response": {"method": "Perturbation theory in r²SCAN+rVV10 by our DFT code, on a shifted 2×2×2 mesh, with the ions' part from the harmonic modes at Γ. One soft mode can dominate that part in a cell.", "known_error": "These weren't themselves checked against measurements. In 356 oxide cells both constants were a median 2% above those of a method in VASP, whose static constant erred by about 25% against measured oxides. That one was 1.6 to 1.8 times too high for five of nine films with much La or Zr, and only 0.4 to 0.6 of the four highest measured constants, those of Nb₂O₅, SrTa₂O₆, LaLuO₃ and a bismuth borate.", "electronic_dielectric_constant": 2.18, "static_dielectric_constant": 6.3, "mean_born_charges_e": {"Na": 1.05, "O": -1.56, "Si": 2.85}}, "run_times": ["r²SCAN+rVV10 relaxation, perturbation theory with a field and Allen–Feldman sums in our DFT code (99 atoms): 461 s on 16 vCPUs (AMD EPYC)."]}